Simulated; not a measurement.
{"formula": "BaAl2O4", "space_group": "P6_322", "property": "band gap under pressure", "method": {"name": "r²SCAN, from cells of slightly less and more volume with the shape and atoms relaxed, at 0 K", "program": "dft", "known_error": "In our tests of r²SCAN on nine mostly stiff crystals without moments, the gap's dE/d ln V was on average 1.0 eV from the measured one and its dE/dP 7 meV per GPa, though a soft crystal's error per GPa can be many times that."}, "notes": ["The remaining notes are on the crystal's structure and ground state.", "The gap in r²SCAN is typically 20 to 30% too narrow, by our tests."], "values": {"gap_slope_with_pressure_meV_per_GPa": 31.2, "gap_slope_with_log_volume_eV": -2.92, "least_direct_gap_slope_with_log_volume_eV": -3.68, "hydrostatic_bulk_modulus_GPa": 93.6}, "structure": {"cell": {"a": 5.204, "c": 8.895}, "sites": [["Ba", "2b", 0, 0, 0.25], ["Al", "4f", "1/3", "2/3", 0.0541], ["O", "2c", "1/3", "2/3", 0.25], ["O", "6g", 0.6464, 0, 0]], "relaxed_in": "r²SCAN", "starting_structure": "a calculated one from the Materials Project"}, "ground_state": {"method": "r²SCAN", "program": "dft", "energy_above_hull_meV_per_atom": 0, "band_gap_eV": 4.54, "magnetic_order": "none"}, "notes_on_the_results": {"notes": ["With 2% less and more volume (steps of 0.02 in ln V), and the shape and atoms relaxed, the pressure changes by +1.95 and −1.79 GPa, which is a bulk modulus of 93.6 GPa. Each 1% of volume changes a by 0.38% and c by 0.25%.", "The r²SCAN gap changes by +57 meV when squeezed and by −59 meV when stretched, so dE/d ln V is −2.92 eV and dE/dP is 31.2 meV per GPa.", "The least direct gap changes by +73 meV when squeezed and by −74 meV when stretched, so its dE/d ln V is −3.68 eV and its dE/dP is 39.4 meV per GPa.", "The remaining notes are on the crystal's structure and ground state.", "The crystal's relaxation began in space group C2 with 14 atoms in the primitive cell, and ended within 0.03 Å of the higher symmetry of space group P6_322."]}, "run_times": {"this_property": ["r²SCAN relaxation in a fixed cell, 7 runs (14 atoms, 180 k-points): from 15 s (3 steps) to 24 s (5 steps) on 16 vCPUs (AMD EPYC), summing to 2.1 min.", "r²SCAN single point with band energies, 3 runs (14 atoms, 50 k-points, bands at 47 k-points): 21 to 22 s each on 4 vCPUs (AMD EPYC), summing to 64 s.", "Together these used 39 vCPU-minutes."]}}